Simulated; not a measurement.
{"formula": "CrMn2Ni", "space_group": "P4/mmm", "property": "relaxed structure and formation energy", "method": {"name": "r²SCAN", "program": "dft", "known_error": "On magnetic metals in our tests, it missed measured formation enthalpies by 0.08 eV per atom and volumes by 2% on average. Its competing phases and elements may have used any of our builds. Put on one zero, their energies agreed within 0.13 meV per atom in nine of ten, but about one magnetic run in fifty ended in another state."}, "notes": ["A learned potential took the relaxation's first steps, and DFT finished it. No distortion of lower symmetry was looked for, except any that an order of spins or orbitals brings, so the crystal may be unstable against one.", "The hull is built from a list of measured and predicted phases of these elements, in the same method. Most of those were relaxed by a learned potential and then loosely by DFT, which in a few left the potential's cell as it was.", "In our tests the cohesive energies of 22 transition metals missed by 0.4 eV per atom on average, and a compound carries its elements' errors in proportion.", "The states at the Fermi level are averaged over about 0.1 eV.", "r²SCAN puts the magnetic metals Cr, Fe and Co too low in energy beside many of their compounds, so one that has been made can seem unstable, most of all where that element is among its competing phases. In our tests, the formation energies of CoSb, Co₂P, Zr₂Co, HfCo₂, FeGe, FeSi and Cr₃Si lay about 0.1 to 0.2 eV per atom above measured ones, but those of Pt's alloys with Cr or Fe (CrPt₃, FePt, FePt₃ and Fe₃Pt) lay about as far below.", "r²SCAN can give a metal moments that are too large, or that the real one lacks, and can choose the wrong order.", "r²SCAN's large moments on Mn made several metals' volumes over 5% too large in our tests."], "values": {"formation_energy_eV_per_atom": -0.153, "energy_above_hull_meV_per_atom": 0, "cohesive_energy_eV_per_atom": 3.8, "band_gap_eV": 0.0, "states_at_fermi_level_per_eV_per_atom": 0.49, "unenhanced_sommerfeld_coefficient_mJ_per_K2_per_mol_of_atoms": 1.14, "density_g_per_cm3": 7.0, "volume_Å3_per_atom": 13.08, "magnetic_order": "ferrimagnetic", "kind_of_order_is_decided_in_this_method": true, "net_moment_μB_per_formula_unit": 5.4, "dimensions_of_bonding": 3, "is_polar": false, "nearest_neighbours_Å": {"Mn–Ni": 2.54, "Cr–Mn": 2.6}, "neighbours": {"Cr": "8 Mn at 2.60 Å, 2 Ni at 2.90 Å and 4 Cr at 3.00 Å", "Mn": "4 Ni at 2.54 Å, 4 Cr at 2.60 Å and 6 Mn (1 at 2.80, 4 at 3.00 and 1 at 3.01 Å)", "Ni": "8 Mn at 2.54 Å and 2 Cr at 2.90 Å"}, "shortest_distances_of_other_pairs_Å": {"Ni–Ni": 3.0}, "lowest_mixture_of_other_formulas": [{"formula": "Mn3Ni2", "space_group": "P4/mmm", "share_of_atoms": 0.625, "formation_energy_eV_per_atom": -0.235, "structure_is_by_analogy": true}, {"formula": "Cr", "share_of_atoms": 0.25}, {"formula": "Mn", "share_of_atoms": 0.125}], "energy_above_that_mixture_meV_per_atom": -6}, "structure": {"cell": {"a": 3.001, "c": 5.807}, "sites": [["Cr", "1a", 0, 0, 0], ["Mn", "2h", 0.5, 0.5, 0.259], ["Ni", "1b", 0, 0, 0.5]], "relaxed_in": "r²SCAN", "before_relaxation": {"source": "a calculated one from the Alexandria database", "space_group": "P4/mmm", "cell": {"a": 2.964, "c": 5.506}, "sites": [["Cr", "1a", 0, 0, 0], ["Mn", "2h", 0.5, 0.5, 0.2496], ["Ni", "1b", 0, 0, 0.5]]}}, "notes_on_the_results": {"notes": ["The formation energy is relative to antiferromagnetic bcc Cr, antiferromagnetic δ-Mn (lower in r²SCAN than its usual form) and ferromagnetic fcc Ni.", "Another structure of this formula, one built by analogy with a form of CrMn₂Co, in space group Fm-3m, lies 9 meV per atom above the crystal."]}, "run_times": {"relaxation_and_ground_state": ["The learned potential PET-OMat, first guess at the structure, which DFT may not use (4 atoms): 8 s on 4 vCPUs (Intel Xeon).", "r²SCAN single point (4 atoms, 192 k-points, spin-polarised): 18 s on 4 vCPUs (Intel Xeon).", "r²SCAN relaxation (4 atoms, 810 k-points, spin-polarised, 6 steps): 27 s on 4 vCPUs (Intel Xeon).", "r²SCAN relaxation, 3 runs (spin-polarised): from 23 s (8 atoms, 350 k-points, 7 steps) to 37 s (8 atoms, 336 k-points, 11 steps) on 16 vCPUs (Intel Xeon), summing to 88 s.", "r²SCAN single point, 16 runs (spin-polarised, light settings): from 12 s (4 atoms, 810 k-points) to 70 s (8 atoms, 500 k-points) on 4 vCPUs (Intel Xeon), summing to 7.4 min.", "r²SCAN single point, 3 runs (8 atoms, spin-polarised): from 6 s (500 k-points, light settings) to 38 s (864 k-points) on 16 vCPUs, summing to 60 s.", "r²SCAN single point with band energies (4 atoms, 3,872 k-points, bands at 364 k-points, spin-polarised): 13 s on 16 vCPUs (Intel Xeon).", "Together these used 76 vCPU-minutes."]}}